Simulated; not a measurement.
{"formula": "FeOCl", "space_group": "Pmmn", "property": "relaxed structure and ground state", "method": {"name": "PBE+U (U = 3.5 eV on Fe)", "program": "dft", "in_general": "The crystal is relaxed with density functional theory in a plane-wave PAW code, using PBE+U, with spin. That is PBE, a GGA functional, with Dudarev's U of 2.4 eV on V, 2.8 eV on Cr, 3.9 eV on Mn, 3.5 eV on Fe, 3.32 eV on Co, 6.2 eV on Ni, 4.38 eV on Mo and 6.2 eV on W. DFT starts from a learned potential's guess (PET-MAD or PET-OMat) where that lies near the starting structure, and from the starting structure too where the guess goes far. A few collinear magnetic orders are tried wherever a moment survives, and the relaxation keeps the starting symmetry unless such an order, or an order of the orbitals, lowers it. All this is at 0 K, for perfectly ordered crystals, without zero-point energy, spin–orbit coupling or long-range dispersion forces. Each U acts on the metal's d orbitals, made orthogonal to its neighbours' orbitals. The values are those that Wang et al. use (2021, Sci. Rep. 11, 15496), but we refitted V's, Cr's and Fe's to measured enthalpies, since theirs act on other orbitals and are too strong on these. With a U the d electrons can settle in several states, so the DFT code searches for the lowest within the cell. Where its orbitals have less symmetry than the crystal, the atoms are free to follow.", "caveats": ["The reference energies of O₂, F₂, Cl₂ and each metal with a U, and most values of U, were fitted to measured formation enthalpies, which may have included this crystal's."]}, "structure": {"origin_choice": 2, "cell": {"a": 3.353, "b": 3.825, "c": 8.97}, "sites": [["Fe", "2a", 0.25, 0.25, 0.1027], ["O", "2b", 0.25, 0.75, 0.041], ["Cl", "2b", 0.25, 0.75, 0.7058]], "relaxed_in": "PBE+U (U = 3.5 eV on Fe)", "starting_structure": "a measured one from the Crystallography Open Database", "before_relaxation": {"space_group": "Pmmn", "origin_choice": 2, "cell": {"a": 3.302, "b": 3.78, "c": 7.917}, "sites": [["Fe", "2a", 0.25, 0.25, 0.1157], ["O", "2b", 0.25, 0.75, 0.0483], ["Cl", "2b", 0.25, 0.75, 0.67]]}}, "values": {"volume_Å3_per_atom": 19.17, "density_g_per_cm3": 3.1, "formation_energy_eV_per_atom": -1.4, "band_gap_eV": 1.82, "least_direct_gap_eV": 1.92, "magnetic_order": "antiferromagnetic", "net_spin_moment_μB_per_formula_unit": 0.0, "largest_atomic_spin_moment_μB": 3.79}, "measured": ["Measured at an unlisted temperature: a = 3.302 Å, b = 3.780 Å and c = 7.917 Å (Lind, Acta Crystallographica B 26, 1058, 1970; COD 2106381). The relaxed volume is 16.4% larger. In the measured cell, the relaxed fractional coordinates put every atom within 0.29 Å of its measured place."], "notes_on_the_results": {"notes": ["Relaxed FeOCl: space group Pmmn, 6 atoms in the primitive cell, 19.17 Å³ per atom, 3.10 g/cm³", "Neighbours: Fe has 4 O (2 at 1.99 and 2 at 2.11 Å) and 2 Cl at 2.40 Å [FeO₄Cl₂ octahedron, angles 80 to 105°]. O has 4 Fe (2 at 1.99 and 2 at 2.11 Å). Cl has 2 Fe at 2.40 Å (89° apart). The shortest Fe–Fe distance is 3.14 Å.", "The strongest bonds, judged by their lengths, form layers, and the shortest contact between those is Cl–Cl at 4.48 Å.", "Formation energy: −1.400 eV per atom, from Fe's fitted energy, O₂'s fitted energy and Cl₂'s fitted energy.", "Magnetism: antiferromagnetic, with no net moment. Spins are opposed in half of the Fe–Fe pairs at 3.14 Å and in all at 3.35 Å. The spins form alternating (110) layers, 2.5 Å apart. The pairs that O bridges at over 140° are Fe–O–Fe at 3.83 Å (148°), all opposed. The moments within atomic spheres, whose radii are about 0.4 of each atom's shortest bond and so grow with it, are Fe ±3.79 μB.", "This is the lowest state found from 14 collinear starts. On the structure relaxed from parallel spins, rougher runs with fewer k-points give the states these energies in meV per Fe, by the share of Fe–Fe pairs that are opposed: this order (half at 3.14 Å, all at 3.32 Å, all at 3.91 Å and half at 7.62 Å), −138; half at 3.14 Å, none at 3.32 Å, all at 3.91 Å and half at 7.62 Å, −134; 1/4 at 3.14 Å, half at 3.32 Å, half at 3.91 Å and 3/4 at 7.62 Å, −81; half at 3.14 Å, all at 3.32 Å, none at 3.91 Å and half at 7.62 Å, −46; parallel, 0. With each relaxed and with the full k-points, this state lies 148 meV per Fe below parallel spins. The list leaves out further states, from −45 up.", "This order strains the crystal by up to 0.4%, which is averaged out in the structure above.", "Occupations of the d shells' natural orbitals, out of 1 for each spin, with U = 3.5 eV on Fe: Fe, majority 1.00 × 3, 0.99 × 2 and minority 0.30 × 2, 0.14, 0.09, 0.08.", "Band gap (PBE+U): 1.82 eV, indirect. The least direct gap is 1.92 eV. That is in the zone of the magnetic cell, which is twice as large as the crystal's primitive cell and folds its bands."]}, "run_times": {"this_calculation": ["PBE+U single point, 20 runs: from 3 s (6 atoms, 60 k-points, light settings) to 27 s (12 atoms, 96 k-points, spin-polarised, light settings) on 4 vCPUs (AMD EPYC), summing to 3.9 min.", "PBE+U relaxation, 3 runs (6 atoms, 80 k-points, spin-polarised): from 17 s (2 steps) to 2.0 min (16 steps) on 4 vCPUs (AMD EPYC), summing to 3.5 min.", "PBE+U relaxation, 6 runs (spin-polarised): from 9 s (12 atoms, 48 k-points, 2 steps) to 68 s (12 atoms, 40 k-points, 21 steps) on 16 vCPUs (AMD EPYC), summing to 3.4 min.", "PBE+U search for the lowest filling of the orbitals (6 atoms, 30 k-points, spin-polarised, light settings): 21 s on 4 vCPUs (AMD EPYC).", "PBE+U single point with band energies, 2 runs (12 atoms, 180 k-points, spin-polarised): 6 s (bands at 30 k-points) and 10 s (bands at 112 k-points) on 16 vCPUs (AMD EPYC).", "Together these used 89 vCPU-minutes."]}}